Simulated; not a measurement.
{"formula": "La(SeO4)Cl", "space_group": "C2/m", "property": "spin–orbit splittings at the band edges", "method": {"name": "r²SCAN with spin–orbit coupling", "program": "dft", "known_error": "In our tests on 11 semiconductors with no atom heavier than tellurium, r²SCAN's split-off energies were typically 5% under the measured ones (in Carrier and Wei, arXiv:cond-mat/0403409), while its gaps are usually too narrow, and its spin splittings have had only one test against measurement (Sakano et al., arXiv:1205.3005)."}, "notes": ["The bands, and so the gap, were made self-consistent with spin–orbit coupling, with no atom moved.", "The crystal has an inversion, which with time reversal keeps every level twofold, so no band's spins are split.", "Coordinates of k are in the reciprocal axes of the conventional cell.", "The remaining notes are on the crystal's structure and ground state.", "The gap in r²SCAN is typically 20 to 30% too narrow, by our tests."], "structure": {"cell": {"a": 10.283, "b": 7.422, "c": 6.891, "beta": 104.22}, "sites": [["La", "4i", 0.2252, 0, 0.1391], ["Se", "4i", 0.3645, 0, 0.7371], ["Cl", "4i", 0.0252, 0, 0.7654], ["O", "4i", 0.2823, 0, 0.5038], ["O", "4i", 0.4749, 0, 0.239], ["O", "8j", 0.1826, 0.3275, 0.1415]], "relaxed_in": "r²SCAN", "starting_structure": "a calculated one from the Alexandria database"}, "values": {"r²SCAN_gap_without_the_coupling_eV": 3.84, "r²SCAN_gap_with_the_coupling_eV": 3.84, "valence_top_at": "Γ", "conduction_bottom_at": "zone-boundary point k = (1, 0, 0)", "valence_spin_splitting_meV": 0, "valence_spin_splitting_coefficient_α_eV_Å": 0, "conduction_spin_splitting_meV": 0, "conduction_spin_splitting_coefficient_α_eV_Å": 0}, "ground_state": {"method": "r²SCAN", "program": "dft", "energy_above_hull_meV_per_atom": 0, "magnetic_order": "none"}, "notes_on_the_results": {"notes": ["Without the coupling, neither edge is a threefold level that lies clear of the other bands, so no split-off energy is given."]}, "run_times": {"this_property": ["r²SCAN+SOC single point with band energies (14 atoms, 45 k-points, with a search for the band edges over many further k-points): 21 s on 16 vCPUs (Intel Xeon)."]}}